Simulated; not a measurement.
{"formula": "Y3Ga5O12", "space_group": "Ia-3d", "property": "Raman spectrum", "method": {"name": "harmonic modes at Γ, from force constants and Born charges by perturbation theory in r²SCAN", "program": "The DFT code, with our own scripts for the modes and their symmetries", "known_error": "In our tests on 40 insulators, half of 110 measured Raman lines were met within 1.4%, and nine in ten within 7%."}, "notes": ["Only a few kinds of bond are examined in naming a mode's motion, so it may also stretch others.", "The remaining notes are on the crystal's structure and ground state.", "The gap in r²SCAN is typically 20 to 30% too narrow, by our tests."], "structure": {"cell": {"a": 12.282}, "sites": [["Y", "24c", 0.125, 0, 0.25], ["Ga", "16a", 0, 0, 0], ["Ga", "24d", 0.375, 0, 0.25], ["O", "96h", 0.0276, 0.0552, 0.6499]], "relaxed_in": "r²SCAN", "starting_structure": "a measured one from the Crystallography Open Database"}, "values": {"lines_allowed_by_symmetry": 25, "strongest_line_cm-1": null, "strongest_line_percent_of_area": null, "strongest_line_efficiency_1e-9_per_cm_per_sr": null, "total_efficiency_1e-9_per_cm_per_sr": null, "lines": [{"frequency_cm-1": 127, "symmetry": "T2g", "kinetic_energy_and_motion": "Y 65%, Ga 26%"}, {"frequency_cm-1": 133, "symmetry": "Eg", "kinetic_energy_and_motion": "Y 51%, Ga 35%"}, {"frequency_cm-1": 172, "symmetry": "T2g", "kinetic_energy_and_motion": "Ga 54%, Y 27%, O 19%"}, {"frequency_cm-1": 177, "symmetry": "T2g", "kinetic_energy_and_motion": "Ga 73%, O 21%"}, {"frequency_cm-1": 203, "symmetry": "T2g", "kinetic_energy_and_motion": "Y 81%"}, {"frequency_cm-1": 239, "symmetry": "T2g", "kinetic_energy_and_motion": "Ga 52%, O 41%"}, {"frequency_cm-1": 272, "symmetry": "T2g", "kinetic_energy_and_motion": "O 70%, Ga 22%"}, {"frequency_cm-1": 283, "symmetry": "Eg", "kinetic_energy_and_motion": "Y 40%, O 32%, Ga 27%"}, {"frequency_cm-1": 296, "symmetry": "Eg", "kinetic_energy_and_motion": "O 92%"}, {"frequency_cm-1": 346, "symmetry": "T2g", "kinetic_energy_and_motion": "O 83%, Ga 16%"}, {"frequency_cm-1": 351, "symmetry": "A1g", "kinetic_energy_and_motion": "O 100%"}, {"frequency_cm-1": 354, "symmetry": "Eg", "kinetic_energy_and_motion": "O 93%"}, {"frequency_cm-1": 390, "symmetry": "T2g", "kinetic_energy_and_motion": "O 95%"}, {"frequency_cm-1": 409, "symmetry": "T2g", "kinetic_energy_and_motion": "O 94%"}, {"frequency_cm-1": 425, "symmetry": "Eg", "kinetic_energy_and_motion": "O 84%, Ga 16%"}, {"frequency_cm-1": 484, "symmetry": "Eg", "kinetic_energy_and_motion": "O 99%"}, {"frequency_cm-1": 496, "symmetry": "T2g", "kinetic_energy_and_motion": "O 96%"}, {"frequency_cm-1": 513, "symmetry": "T2g", "kinetic_energy_and_motion": "O 90%; stretches Ga–O"}, {"frequency_cm-1": 527, "symmetry": "A1g", "kinetic_energy_and_motion": "O 100%"}, {"frequency_cm-1": 594, "symmetry": "T2g", "kinetic_energy_and_motion": "O 90%; stretches Ga–O"}, {"frequency_cm-1": 609, "symmetry": "T2g", "kinetic_energy_and_motion": "O 88%; stretches Ga–O"}, {"frequency_cm-1": 637, "symmetry": "Eg", "kinetic_energy_and_motion": "O 85%; stretches Ga–O"}, {"frequency_cm-1": 684, "symmetry": "Eg", "kinetic_energy_and_motion": "O 100%; stretches Ga–O"}, {"frequency_cm-1": 747, "symmetry": "A1g", "kinetic_energy_and_motion": "O 100%; stretches Ga–O"}, {"frequency_cm-1": 750, "symmetry": "T2g", "kinetic_energy_and_motion": "O 89%; stretches Ga–O"}], "optical_modes_by_where_symmetry_allows_them": {"Raman": "3A1g + 8Eg + 14T2g", "infrared": "17T1u", "neither Raman nor infrared": "5A1u + 5A2g + 5A2u + 10Eu + 14T1g + 16T2u"}, "mean_electronic_permittivity": 3.84}, "measured": ["Measured: electronic permittivity 3.72 (garnet)."], "ground_state": {"method": "r²SCAN", "program": "dft", "energy_above_hull_meV_per_atom": 0, "magnetic_order": "none"}, "notes_on_the_results": {"notes": ["The lines' areas aren't calculated. They are calculated only for cells of up to 600 valence electrons, semicore shells included, and this one has 680.", "A separate calculation of its harmonic spectrum, by frozen waves, found no imaginary mode at its own wavevectors."]}, "run_times": {"this_property": ["r²SCAN DFPT Γ-point phonons, permittivity and Born charges with their ground state (80 atoms, 3×3×3 k-mesh, further k-points of its own for the field's response): 7.0 min on 16 vCPUs (AMD EPYC)."]}}